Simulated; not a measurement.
{"formula": "Hf4RhAu", "space_group": "P4/mmm", "property": "relaxed structure and formation energy", "method": {"name": "r²SCAN", "program": "our DFT code", "known_error": "On alloys and other crystals with few anions or none in our tests, it missed measured formation enthalpies by 0.05 eV per atom and volumes by 1.5% on average. Its competing phases and elements may have used any of our builds. Put on one zero, their energies agreed within 0.13 meV per atom in nine of ten, but about one magnetic run in fifty ended in another state."}, "notes": ["A learned potential took the relaxation's first steps, and DFT finished it. No distortion of lower symmetry was looked for, except any that an order of spins or orbitals brings, so the crystal may be unstable against one.", "The values with spin–orbit coupling rest on a further run, with no atom moved. All the others leave it out. In our tests on six compounds, our DFT code and VASP differed by 0.01 eV per atom on average in the coupling's effect on the formation energy.", "The hull is built from a list of measured and predicted phases of these elements, in the same method. Most of those were relaxed by a learned potential and then loosely by DFT, which in a few left the potential's cell as it was.", "In our tests the cohesive energies of 22 transition metals missed by 0.4 eV per atom on average, and a compound carries its elements' errors in proportion.", "The states at the Fermi level are averaged over about 0.1 eV.", "A label such as Hf1 counts that element's sites, in the structure's order.", "The formation energy is relative to hcp Hf, fcc Rh and fcc Au.", "Our list of phases has no other structure of this formula, so none was compared."], "structure": {"cell": {"a": 3.236, "c": 11.162}, "sites": [["Hf", "2g", 0, 0, 0.3309], ["Hf", "2h", 0.5, 0.5, 0.1482], ["Rh", "1a", 0, 0, 0], ["Au", "1d", 0.5, 0.5, 0.5]], "relaxed_in": "r²SCAN", "before_relaxation": {"source": "a calculated one from the Alexandria database", "space_group": "P4/mmm", "cell": {"a": 3.264, "c": 11.12}, "sites": [["Hf", "2g", 0, 0, 0.3304], ["Hf", "2h", 0.5, 0.5, 0.148], ["Rh", "1a", 0, 0, 0], ["Au", "1d", 0.5, 0.5, 0.5]]}}, "values": {"formation_energy_eV_per_atom": -0.554, "energy_above_hull_meV_per_atom": 0, "cohesive_energy_eV_per_atom": 6.27, "band_gap_eV": 0.0, "states_at_fermi_level_per_eV_per_atom": 0.5, "unenhanced_sommerfeld_coefficient_mJ_per_K2_per_mol_of_atoms": 1.19, "density_g_per_cm3": 14.41, "volume_Å3_per_atom": 19.48, "magnetic_order": "none", "formation_energy_with_spin_orbit_eV_per_atom": -0.565, "band_gap_with_spin_orbit_eV": 0.0, "states_at_fermi_level_with_spin_orbit_per_eV_per_atom": 0.51, "dimensions_of_bonding": 3, "is_polar": false, "nearest_neighbours_Å": {"Hf–Rh": 2.82, "Hf–Au": 2.97}, "neighbours": {"Hf1": "4 Au at 2.97 Å, 9 Hf (4 at 3.06, 4 at 3.24 and 1 at 3.78 Å) and 1 Rh at 3.69 Å", "Hf2": "4 Rh at 2.82 Å and 9 Hf (4 at 3.06, 4 at 3.24 and 1 at 3.31 Å)", "Rh": "8 Hf at 2.82 Å and 4 Rh at 3.24 Å", "Au": "8 Hf at 2.97 Å and 4 Au at 3.24 Å [cuboctahedron]"}, "lowest_mixture_of_other_formulas": [{"formula": "Hf2Au", "space_group": "I4/mmm", "share_of_atoms": 0.5, "formation_energy_eV_per_atom": -0.461, "structure_is_from": "the Materials Project"}, {"formula": "Hf2Rh", "space_group": "I4/mmm", "share_of_atoms": 0.5, "formation_energy_eV_per_atom": -0.641, "structure_is_by_analogy": true}], "energy_above_that_mixture_meV_per_atom": -3}, "notes_on_the_results": {"notes": ["No lower state came from starting with parallel or opposed spins."]}, "run_times": {"relaxation_and_ground_state": ["The learned potential PET-MAD, first guess at the structure, which DFT may not use (6 atoms): 12 s on 4 vCPUs (AMD EPYC).", "Our DFT code, r²SCAN single point, 10 runs: from 7 s (6 atoms, 256 k-points, light settings) to 22 s (12 atoms, 128 k-points, spin-polarised, light settings) on 4 vCPUs (AMD EPYC), summing to 2.3 min.", "Our DFT code, r²SCAN relaxation (6 atoms, 324 k-points, 5 steps): 16 s on 4 vCPUs (AMD EPYC).", "Our DFT code, r²SCAN single point with band energies (6 atoms, 392 k-points, bands at 198 k-points): 21 s on 4 vCPUs (AMD EPYC).", "Our DFT code, r²SCAN single point with density of states (6 atoms, 243 k-points, 1,944-point k-mesh for the density of states): 12 s on 4 vCPUs (AMD EPYC).", "Our DFT code, r²SCAN+SOC single point with density of states (6 atoms, 243 k-points, 1,944-point k-mesh for the density of states): 23 s on 16 vCPUs (AMD EPYC).", "Together these used 20 vCPU-minutes."]}}